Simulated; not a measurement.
{"material": "amorphous In₈₅Si₈Mg₇ oxide", "nominal_atomic_percent": {"In": 33.93, "Mg": 2.79, "O": 60.08, "Si": 3.19}, "how_its_cells_were_made": "The learned potential PET-MAD-S 1.6 cooled 6 melts of about 100 atoms (starting temperature 3100 to 3700 K) at 69 to 210 K/ps, with its pressure corrected to DFT's, to 45% of their starting temperature, and then to 300 K in a few ps. VASP, in r²SCAN+rVV10 without spin, then relaxed each glass's atoms and volume at 0 K. Springs kept the hot anions from pairing. So fast a quench leaves more disorder than a real glass has, and the composition may really crystallise or unmix.", "cell": "Number 3 of 6. One cell's values scatter about the glass's.", "atoms_in_the_cell": {"In": 34, "Mg": 3, "O": 60, "Si": 3}, "structure": {"method": "A learned potential's quench, last relaxed in r²SCAN+rVV10 by our DFT code.", "cubic_cell_side_angstrom": 11.016, "positions_angstrom": {"In": [[7.99, 3.67, 0.27], [0.17, 10.41, 7.01], [6.14, 9.16, 0.42], [3.13, 3.3, 10.48], [3.23, 10.61, 9.26], [2.55, 7.91, 6.51], [7.93, 1.0, 6.48], [0.57, 8.69, 9.38], [8.94, 7.2, 9.69], [4.2, 0.39, 1.6], [6.25, 9.45, 7.46], [5.9, 6.15, 10.26], [3.46, 6.06, 1.28], [10.71, 2.35, 7.4], [7.24, 0.66, 2.41], [8.98, 6.19, 2.8], [8.97, 0.11, 9.87], [10.08, 0.61, 3.98], [7.56, 8.87, 4.35], [3.82, 4.25, 4.61], [7.76, 3.67, 4.9], [0.34, 6.05, 0.79], [0.37, 5.05, 4.75], [5.49, 3.49, 2.14], [5.2, 1.21, 5.11], [0.48, 8.18, 4.03], [5.8, 6.69, 6.18], [9.24, 9.04, 1.42], [4.23, 9.02, 3.8], [0.4, 5.53, 7.99], [1.55, 3.0, 2.07], [7.82, 4.41, 8.05], [2.06, 0.79, 4.87], [5.77, 1.47, 8.76]], "Mg": [[2.82, 2.46, 7.39], [6.1, 6.58, 2.52], [9.43, 7.43, 6.47]], "O": [[6.79, 2.25, 1.11], [6.9, 8.06, 9.74], [2.57, 7.92, 4.41], [7.82, 5.38, 10.02], [4.73, 10.61, 10.77], [7.27, 4.99, 1.97], [1.46, 1.16, 6.87], [6.92, 3.04, 9.39], [7.03, 5.1, 6.27], [0.55, 6.82, 6.0], [8.78, 10.3, 3.1], [8.79, 3.01, 6.82], [9.32, 6.01, 7.88], [0.8, 1.53, 3.35], [0.61, 10.14, 4.89], [0.74, 4.01, 6.57], [4.71, 4.61, 0.15], [9.39, 4.71, 4.21], [7.8, 10.51, 0.59], [1.97, 9.45, 7.96], [3.52, 2.4, 1.42], [9.77, 9.19, 10.36], [8.22, 1.76, 4.04], [3.05, 4.09, 8.45], [4.49, 5.35, 2.89], [6.15, 2.08, 6.73], [0.17, 6.68, 9.77], [6.73, 10.54, 5.46], [5.67, 9.88, 2.38], [0.31, 9.24, 2.02], [10.23, 4.15, 0.69], [9.88, 0.72, 6.03], [1.98, 4.73, 0.7], [5.09, 5.89, 8.38], [9.42, 7.82, 4.49], [7.65, 7.88, 2.39], [0.17, 6.33, 2.94], [5.75, 7.58, 4.22], [9.48, 6.97, 0.83], [5.15, 7.29, 0.87], [1.09, 2.3, 0.11], [1.76, 9.83, 10.75], [10.57, 0.61, 8.67], [4.8, 10.81, 7.93], [5.32, 1.35, 3.05], [9.39, 2.01, 10.77], [10.88, 3.63, 9.15], [7.48, 8.06, 6.5], [3.77, 10.71, 4.85], [5.77, 3.52, 4.27], [2.87, 9.87, 2.17], [3.43, 2.39, 5.5], [2.02, 7.55, 1.01], [4.6, 8.26, 6.77], [1.94, 4.2, 3.7], [10.27, 8.7, 7.72], [2.41, 6.56, 8.17], [3.55, 1.7, 9.18], [7.5, 0.04, 8.38], [3.8, 5.53, 6.23]], "Si": [[1.75, 9.16, 1.24], [10.71, 2.97, 10.64], [3.61, 5.49, 7.87]]}}, "density": {"method": "The volume that VASP's r²SCAN+rVV10 gave after the learned potential's quench.", "known_error": "It was 4% from the measured density (root mean square) in 45 oxide glasses and dense films.", "g_per_cm3": 6.24}, "thermal_conductivity": {"method": "Calculated by the harmonic theory of Allen and Feldman, in r²SCAN+rVV10 without spin, by our plane-wave PAW DFT code. That relaxed the cell's atoms again at its volume, to 0.003 eV/Å, and found its force constants by perturbation theory, at 500 eV and Γ. They were interpolated to 4×4×4 wavevectors, with the long-ranged forces of the Born charges. A mode's diffusivity sums its couplings to the others by the heat flux, and we gave that sum's delta function a Gaussian's standard deviation of 1 meV, which is four spacings of the lower half of the modes. The modes have Bose–Einstein statistics, and the structure is frozen at every temperature. Anharmonicity, the long free paths of sound waves, any electrons' heat and a film's interfaces are left out.", "known_error": "It usually reads low, and it failed its check on films. For about 55 bulk oxide glasses at room temperature, it gave a median 0.8 of the measured value, and 0.65 to 1.1 for eight in ten. About a quarter of those were measured as diffusivities, which we multiplied by our own heat capacities. For 19 oxide and nitride films the median was 0.8 too, but that range was 0.5 to 1.6, and it predicted the changes between one laboratory's films no better than assuming none. In–Zn and In–Ga–Zn oxides read 0.45 to 0.75, and no oxide of Hf or Zr could be checked. Other temperatures are nearly unchecked, and the cold values can be much lower still, as Si₃N₄'s was at 100 K.", "at_300_k_w_per_m_k": 0.747, "along_x_y_and_z_at_300_k_w_per_m_k": [0.773, 0.755, 0.712], "by_temperature_w_per_m_k": {"100 K": 0.421, "150 K": 0.553, "200 K": 0.643, "250 K": 0.705, "300 K": 0.747, "400 K": 0.797, "500 K": 0.824, "600 K": 0.84}}, "dielectric_response": {"method": "Perturbation theory in r²SCAN+rVV10 by our DFT code, on a shifted 2×2×2 mesh, with the ions' part from the harmonic modes at Γ. One soft mode can dominate that part in a cell.", "known_error": "These weren't themselves checked against measurements. In 356 oxide cells both constants were a median 2% above those of a method in VASP, whose static constant erred by about 25% against measured oxides. That one was 1.6 to 1.8 times too high for five of nine films with much La or Zr, and only 0.4 to 0.6 of the four highest measured constants, those of Nb₂O₅, SrTa₂O₆, LaLuO₃ and a bismuth borate.", "electronic_dielectric_constant": 4.15, "static_dielectric_constant": 13.5, "mean_born_charges_e": {"In": 3.21, "Mg": 2.04, "O": -2.08, "Si": 3.28}}, "notes_on_the_results": {"remarks": ["1 of the 6 melts showed Bragg peaks at first, and ended amorphous only when cooled again, faster."]}, "run_times": ["r²SCAN+rVV10 relaxation, perturbation theory with a field and Allen–Feldman sums in our DFT code (100 atoms): 660 s on 16 vCPUs (AMD EPYC)."]}